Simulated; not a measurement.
{"formula": "Ba4Ag2Mn2O2(AsO3)(AsO4)3", "space_group": "P1", "property": "magnetic ordering temperature, exchange couplings and magnons", "method": {"name": "r²SCAN+U (U = 1.7 eV on Mn) fit to collinear orders' energies, with a classical Monte Carlo", "program": "The DFT code and UppASD 6.0.2", "known_error": "On oxides and fluorides with a U it was mostly too low, and came within a quarter of the measured ordering temperature for 7 of 9 in our first test but only 1 of 11 in a second, where it gave 0.1 to 2 times the measured one, and it was far too high for a ferromagnetic iodide."}, "notes": ["These values belong to the calculated collinear order, which may well not be the real one, and another order would have others.", "The couplings are from the energies of collinear orders, with the relaxed crystal held. 15 runs were made, in cells of up to 58 atoms. The k-meshes have 12 to 24 points.", "The Curie–Weiss temperature is much rougher than an ordering temperature, and can have the wrong sign where couplings compete.", "A coupling's neighbours are the number of such pairs that an atom of its first site has, on average.", "With the same couplings, quantum spins S would have mean-field and Curie–Weiss temperatures (S + 1)/S times as large as these classical ones.", "With a U the couplings and magnons may still be too strong. Classical spins order too low, which can hide that in the temperature.", "An element's sites are numbered as they come in the structure.", "The remaining notes are on the crystal's structure and ground state.", "In our tests on oxides, the gap in r²SCAN with a U missed measured ones by 0.5 eV on average, and was about as often too wide as too narrow.", "r²SCAN+U can choose the wrong magnetic order, or give one to a crystal that really has none."], "caution": "Some of these results are doubtful; see the notes after them.", "structure": {"cell": {"a": 5.875, "b": 8.748, "c": 9.558, "alpha": 63.96, "beta": 90.03, "gamma": 90.14}, "sites": [["Ag", "1a", 0, 0, 0], ["Ag", "1a", 0.5252, 0.6663, 1.0021], ["Ba", "1a", 0.5455, 0.0705, 0.7359], ["Ba", "1a", 0.5332, 0.6147, 0.594], ["Ba", "1a", 0.9908, 0.0513, 0.3957], ["Ba", "1a", 1.0261, 0.5991, 0.2656], ["Mn", "1a", 0.2552, 0.3377, -0.002], ["Mn", "1a", 0.7586, 0.338, 0.9987], ["As", "1a", 0.0244, 0.7475, 0.8083], ["As", "1a", 0.5035, 0.3182, 0.3269], ["As", "1a", 0.4904, 0.9301, 0.1928], ["As", "1a", 1.0175, 0.3401, 0.679], ["O", "1a", -0.0925, 0.7892, 0.9587], ["O", "1a", 0.2558, 0.2934, 0.7916], ["O", "1a", 0.2667, 0.3639, 0.2125], ["O", "1a", 0.2803, 0.8548, 0.3254], ["O", "1a", 0.503, 0.1088, 0.4493], ["O", "1a", 0.5062, 0.48, 0.914], ["O", "1a", 0.4976, 0.4396, 0.4236], ["O", "1a", 0.5069, 0.1489, 0.1005], ["O", "1a", 0.4202, 0.8771, 0.0464], ["O", "1a", 0.7373, 0.8475, 0.2834], ["O", "1a", 0.7448, 0.3657, 0.2162], ["O", "1a", 0.774, 0.303, 0.7883], ["O", "1a", 0.7961, 0.8121, 0.6808], ["O", "1a", 1.004, 0.5192, 0.9073], ["O", "1a", 1.0068, 0.1923, 0.0808], ["O", "1a", 1.0189, 0.5482, 0.5555], ["O", "1a", 1.002, 0.2113, 0.5897]], "relaxed_in": "r²SCAN+U (U = 1.7 eV on Mn)", "starting_structure": "a calculated one from the Materials Project"}, "values": {"curie_temperature_K": null, "mean_field_temperature_K": 64, "curie_weiss_temperature_K": 64, "model_keeps_the_order": true, "magnon_bandwidth_meV": 17, "mean_spins_with_what_they_induce_μB": {"Mn1": 4.0, "Mn2": 4.0}, "chief_couplings": [{"pair": "Mn1–Mn2", "distance_Å": 2.92, "neighbours": 1, "J_meV": 4.4}, {"pair": "Mn1–Mn2", "distance_Å": 2.96, "neighbours": 1, "J_meV": 12.3}, {"pair": "Mn1–Mn1", "distance_Å": 5.87, "neighbours": 2, "J_meV": -0.05}, {"pair": "Mn2–Mn2", "distance_Å": 5.87, "neighbours": 2, "J_meV": -0.21}]}, "ground_state": {"method": "r²SCAN+U", "program": "dft", "energy_above_hull_meV_per_atom": 47, "magnetic_order": "ferromagnetic", "kind_of_order_is_decided_in_this_method": false}, "notes_on_the_results": {"notes": ["They are fitted to E = −Σ J e·e over pairs of unit vectors, so a positive J favours parallel spins. There are 6 couplings, out to 9.6 Å, which take in those of longer bonds. Of the couplings, 2 are too small to tell from none, and taken as none. The fit misses the energies by 0.01 meV per spin, where those energies span 17 meV per spin.", "All of one atom's couplings add up to: Mn1 +16.6, Mn2 +16.3 meV.", "In the model this order is stable against every small turn, so no spiral, canting or other order lies lower.", "In a classical Monte Carlo (UppASD) it orders at 1.9 K, against 64 K in mean field. Its couplings of over a twentieth of the strongest join the spins only into chains. The Monte Carlo's figure then rests on what little holds the order together, and on the shape of the sample that was simulated, so it isn't given as a value. Whether and where the real crystal orders would also depend on quantum fluctuations and on the anisotropy, which is left out.", "The magnons are from linear spin-wave theory without anisotropy, and some spins twist almost freely, at least in one direction, so no stiffness is given for the long waves.", "The remaining notes are on the crystal's structure and ground state.", "The crystal's relaxation moved far from the starting structure.", "The magnetic order is undecided, since the lowest states are too close to rank with confidence.", "The gap depends on the order: in r²SCAN+U and on the same k-points, another state, with opposed spins and no net moment, has a gap that is 0.07 eV wider."]}, "run_times": {"this_property": ["r²SCAN+U single point, 15 runs (spin-polarised): from 21 s (29 atoms, 24 k-points) to 76 s (58 atoms, 12 k-points) on 16 vCPUs, summing to 11 min.", "UppASD, classical Heisenberg Monte Carlo temperature scan with the model's ground state and spin waves (2 spins and 4 couplings per cell, supercells of some thousands of spins): 20 s on 16 vCPUs (Intel Xeon).", "Together these used 3.0 vCPU-hours."]}}